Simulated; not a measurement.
{"film": "hydrogenated amorphous silicon nitride (SiN:H) with 20% H", "guest": "Be", "method": "Plane-wave PAW DFT in our DFT code, at Γ, in fixed periodic cells with one added atom of the guest. Many starts were proposed by a learned potential, and r²SCAN found every structure here, with a cutoff of 330 eV, coarse grids and a held total spin. Energies are single points at those structures, with a free spin and the program's search for lower electronic states, in r²SCAN, r²SCAN+rVV10 and PBEsol at 570 eV, and in HSE06 and DD-PBE0 at 510 eV. (The cutoffs are smooth, and the program's warnings quote their upper ends, 10% higher.) Another method may prefer another site, spin or path than r²SCAN's. DD-PBE0 is PBE0 with 1/ε∞ of exact exchange, here 0.28. A full shell with a wide gap was tested for a magnetic state only in r²SCAN. There is no spin–orbit coupling, and no thermal or zero-point term. A cell's highest filled and lowest empty Kohn–Sham levels are given where they lie at the guest, shifted for its images, which can put them outside the gap.", "cells": "The film is modelled by 5 periodic cells, with no surface, which were chosen from 12 for a low energy and a wide gap. Each was built from chosen groups, with no dangling bond, by Wooten, Winer and Weaire's bond switching on our own rough springs, at a chosen 2.5 g/cm³, so its chemistry is assumed, and a deposited film has more defects. The learned potential PET-MAD-S 1.6 then relaxed each, with or without a brief anneal, and kept whichever of 40 or more local disturbances lowered it, and r²SCAN+rVV10 relaxed it to zero stress. This record uses 4 of them. Once relaxed, the fourth has one twofold N.", "check_against_measurements": "We found no measured energy of solution or charge level to check these against. Ten ions' bonds in silica, two silicate glasses and As₂Se₃ were a mean of 3.7% from those in X-ray absorption, and mostly too long, which missed our mark of 3%. The measured ions have compensating charges nearby, which these lack, and six are in a glass of another composition.", "known_errors": "Cells scatter by a median 0.14 eV, and in 10 trials another seed's first search moved the stablest energy by a mean of 0.15 eV (each about 6% of a typical one), and at worst by 0.65 eV. In cells four times as large, 9 energies at charge +1 moved by a mean of 0.02 eV (about 1%), 16 at +2 by 0.10 eV (2%), and 10 at higher charges by 0.25 eV (5%), and at worst by 0.53 eV. About a tenth of charged sites have a potential that is centred away from the guest, and can be further off. VASP's r²SCAN, at the same structures, differed from 21 energies of solution by a mean of 0.04 eV (1.5%). A search twice as hard found a site over 0.1 eV lower for 16 of 81 charges, and ended that much higher for 3. Real films have rarer and deeper sites, and other defects, than a few small cells do, and their density may differ.", "film_alone": {"atoms_in_a_cell": {"Si": 44, "N": 62, "H": 26}, "density_g_per_cm3": 2.55, "r²SCAN_permittivity_at_Γ_as_a_median_of_three_cells": {"static": 6.71, "optical": 3.53}, "gap_at_Γ_eV": {"r²SCAN": 4.3, "r²SCAN+rVV10": 4.19, "PBEsol": 3.71, "HSE06": 5.17, "DD-PBE0": 6.19}, "flaws_summed_over_these_cells": {"N with 4 bonds": 1, "N with 2 bonds": 1}}, "definitions": "An energy of solution is that of moving one atom from its own crystal (hcp Be, relaxed in each semilocal method on a dense mesh), or from the vacuum, to the lowest site found in a cell. Any electrons go to or from the middle of that method's gap. A real contact sets another Fermi level, and each eV higher adds the charge × 1 eV, so a negative energy needn't mean that the metal dissolves. A charge is the whole cell's, and needn't be the guest's oxidation state. Its images are corrected by Kumagai and Oba's scheme. Charges from 0 to +2 were tried. A learned potential relaxed over 100 starts in a cell, in its voids and its bonds, and at each charge r²SCAN relaxed the lowest few and some others. In cell 2 r²SCAN also started from low sites found there for Ni. The guest replaces no atom, so a slow reaction with the film could end lower. A charge has values only if r²SCAN leaves no loose electron, hole or spin in the film in at least half of the cells, though the film's own bonds may take up or give a pair of electrons. A level under 0 or over the gap lies in a band. Two of the film's atoms count as bonded up to 0.33 Å over their covalent radii's sum, unless both are Si, Ge, B or P and they share two or more N, O or C neighbours. A bond is listed as broken or made only if their distance also changes by over 0.5 Å, and a metal's contacts with metals, Si or Ge aren't listed.", "stablest_charge_at_mid-gap": {"r²SCAN": "0", "r²SCAN+rVV10": "0", "PBEsol": "0", "HSE06": "0", "DD-PBE0": "0"}, "its_mean_energy_of_solution_eV": {"from_its_crystal": {"r²SCAN+rVV10": -1.48, "PBEsol": -1.25}, "from_the_free_atom": {"r²SCAN": -5.2, "r²SCAN+rVV10": -5.36, "PBEsol": -5.24, "HSE06": -4.97, "DD-PBE0": -4.97}}, "mean_charge_levels_over_the_valence_edge_eV": {"r²SCAN": {"+2/0": 1.03}, "r²SCAN+rVV10": {"+2/0": 1.02}, "PBEsol": {"+2/0": 0.96}, "HSE06": {"+2/0": 1.76}, "DD-PBE0": {"+2/0": 2.29}}, "methods_agree_on": {"the_stablest_charge": true, "the_sign_from_its_crystal": true, "the_sign_from_the_free_atom": true}, "by_charge": {"0": {"mean_from_its_crystal_eV": {"r²SCAN+rVV10": -1.48, "PBEsol": -1.25}, "mean_from_the_free_atom_eV": {"r²SCAN": -5.2, "r²SCAN+rVV10": -5.36, "PBEsol": -5.24, "HSE06": -4.97, "DD-PBE0": -4.97}, "r²SCAN_lowest_sites": {"cell 1": {"from_its_crystal_eV": -0.32, "film's_bonds_changed": {"broken": {"N–H": 1}, "made": {"Si–H": 1}}, "neighbours_Å": "N 1.72, N 1.79, N 1.89, N 1.93", "guest's_Bader_charge_e": 1.73, "cell's_moment_μB": 0}, "cell 2": {"from_its_crystal_eV": -0.76, "film's_bonds_changed": {"broken": {"N–H": 1}, "made": {"Si–H": 1}}, "neighbours_Å": "H 1.62, N 1.69, N 1.71, N 1.76", "guest's_Bader_charge_e": 1.73, "cell's_moment_μB": 0, "atoms_within_3.6_Å_of_the_guest_xyz": "H -0.58 -1.28 0.81; N 1.21 0.66 0.98; N -1.60 0.57 -0.22; N 0.78 -0.72 -1.41; H -1.74 1.05 0.68; Si -1.97 -1.53 0.18; Si 2.06 -0.51 1.87; Si 1.67 0.67 -2.22; Si 1.97 2.05 0.32; Si 2.01 -1.96 -0.86; N -1.71 -1.87 -1.51; Si -0.45 -1.45 -2.57; N 2.04 -2.06 0.87; Si -2.46 1.58 -1.32; N 2.74 1.41 -1.10; H -3.27 -0.98 0.65; H -1.33 -0.17 3.24; N 0.97 3.37 -0.16; N 0.81 2.02 -2.82"}, "cell 3": {"film's_bonds_changed": {"broken": {"Si–N": 10, "Si–H": 1, "N–H": 2}, "made": {"Si–N": 10, "Si–H": 2, "N–H": 1}}, "neighbours_Å": "N 1.58, N 1.63, N 1.77", "guest's_Bader_charge_e": 1.72, "cell's_moment_μB": 0}, "cell 4": {"from_its_crystal_eV": -0.7, "film's_bonds_changed": {"broken": {"N–H": 1}}, "neighbours_Å": "H 1.38, N 1.65, N 1.68", "guest's_Bader_charge_e": 1.7, "cell's_moment_μB": 0, "atoms_within_3.6_Å_of_the_guest_xyz": "H -0.90 1.04 -0.13; N 0.00 -1.19 1.15; N 1.23 -0.23 -1.12; Si 0.91 -2.38 0.22; H 0.01 2.42 -1.10; Si 2.66 -0.27 -0.12; Si -0.10 -0.64 2.76; H -2.53 1.24 -0.51; N 2.62 0.98 1.03; Si 1.18 -1.32 -2.42; N 2.55 -1.89 0.55; N 0.88 -2.81 -1.54; H -2.38 -1.99 -1.33; N 1.08 0.64 3.18; N -1.69 0.05 3.13"}}}, "+1": {"mean_from_the_free_atom_eV": {"r²SCAN+rVV10": -3.79, "PBEsol": -3.71, "HSE06": -3.5, "DD-PBE0": -3.52}, "r²SCAN_lowest_sites": {"cell 1": {"from_its_crystal_eV": 0.92, "charge_correction_in_that_eV": 0.24, "film's_bonds_changed": {"broken": {"Si–N": 1}, "made": {"Si–N": 1}}, "neighbours_Å": "N 1.77, N 1.83, N 1.84, N 1.96", "guest's_Bader_charge_e": 1.73, "cell's_moment_μB": 1.0, "guest's_Hirshfeld_moment_μB": 0.01, "highest_filled_level": {"over_the_film's_valence_edge_eV": 0.27, "share_on_the_guest": 0.01}, "lowest_empty_level": {"over_the_film's_valence_edge_eV": 2.59, "share_on_the_guest": 0.01}, "atoms_within_3.6_Å_of_the_guest_xyz": "N -0.13 1.58 0.80; N -1.66 -0.55 -0.55; N 0.99 0.85 -1.29; N 1.18 -1.25 0.94; H 1.83 0.88 -0.67; H 0.42 -1.94 1.05; Si 0.25 2.44 -0.78; Si -2.38 1.06 -0.84; Si 1.29 1.78 1.85; N -1.39 2.36 -1.29; N 1.71 -1.78 -1.80; Si 1.71 -0.21 -2.56; Si 2.43 -1.92 -0.17; Si -1.70 2.13 1.59; Si -1.85 -1.50 -2.07; N 0.81 0.61 3.02; Si -2.64 -1.61 0.81; N -1.78 -1.60 2.23; Si 1.50 -0.91 2.76; N 2.83 1.44 0.86; H -0.90 -3.13 -0.81; N -3.05 1.43 0.71; N -0.88 -2.86 -1.78"}, "cell 2": {"from_its_crystal_eV": 1.35, "charge_correction_in_that_eV": 0.24, "film's_bonds_changed": "none", "neighbours_Å": "N 1.66, N 1.72, N 1.80, Si 2.49", "guest's_Bader_charge_e": 1.7, "cell's_moment_μB": 1.0, "guest's_Hirshfeld_moment_μB": 0.15, "highest_filled_level": {"over_the_film's_valence_edge_eV": 0.86, "share_on_the_guest": 0.16}, "lowest_empty_level": {"over_the_film's_valence_edge_eV": 2.75, "share_on_the_guest": 0.17}, "atoms_within_3.6_Å_of_the_guest_xyz": "N -1.53 0.64 -0.15; N 0.82 -0.71 -1.34; N 1.20 0.74 1.11; H -1.69 1.11 0.75; H 0.67 1.18 1.87; Si -1.95 -1.54 0.19; Si 1.75 0.69 -2.17; Si -0.41 -1.44 -2.52; N -1.69 -1.86 -1.50; Si 2.08 -1.93 -0.83; Si 2.17 -0.53 1.95; Si 2.09 2.15 0.33; N 2.12 -2.01 0.92; Si -2.39 1.64 -1.29; N 2.79 1.36 -1.00; N 0.89 2.03 -2.74; H -3.33 -1.04 0.48; H -1.23 -0.13 3.31; N 1.05 3.41 -0.13"}, "cell 3": {"charge_correction_in_that_eV": 0.28, "film's_bonds_changed": {"broken": {"Si–N": 10, "Si–H": 1, "N–H": 2}, "made": {"Si–N": 9, "Si–H": 2, "N–H": 1}}, "neighbours_Å": "N 1.56, N 1.66, N 1.77", "guest's_Bader_charge_e": 1.72, "cell's_moment_μB": 1.0, "guest's_Hirshfeld_moment_μB": 0.01, "atoms_within_3.6_Å_of_the_guest_xyz": "N 0.68 0.21 1.40; N -0.59 -1.33 -0.81; N -0.88 1.18 -0.98; Si -1.85 -0.28 -1.43; H -0.83 -2.09 0.77; H 1.07 -2.20 0.58; Si 1.37 -1.32 1.71; N 0.71 -0.32 -2.54; Si 0.44 1.34 -2.27; Si -1.56 2.18 0.35; H -2.38 1.23 1.13; Si 0.78 1.68 2.26; H 1.56 -0.85 -2.34; H 2.80 0.77 0.67; N -0.35 2.63 1.42; N 3.15 0.28 -0.15; Si 0.04 -2.80 -1.51; H -3.23 0.24 0.36; N -3.22 -0.35 -0.46; N -1.37 -2.76 1.32; N 1.80 2.22 -1.76; H 1.49 -2.87 -1.28; H -2.30 -2.35 1.37"}, "cell 4": {"from_its_crystal_eV": 0.33, "charge_correction_in_that_eV": 0.26, "film's_bonds_changed": {"broken": {"Si–N": 1}, "made": {"Si–N": 1}}, "neighbours_Å": "N 1.55, N 1.69, N 1.76", "guest's_Bader_charge_e": 1.73, "cell's_moment_μB": 1.0, "guest's_Hirshfeld_moment_μB": 0.01, "highest_filled_level": {"over_the_film's_valence_edge_eV": -0.02, "share_on_the_guest": 0.01}, "lowest_empty_level": {"over_the_film's_valence_edge_eV": 2.32, "share_on_the_guest": 0.01}, "atoms_within_3.6_Å_of_the_guest_xyz": "N -0.59 0.39 1.38; N 1.17 -1.22 -0.06; N -0.47 0.61 -1.58; H -1.43 0.26 -1.65; H -1.31 -1.87 -0.24; Si 0.00 -2.33 -0.81; Si -0.72 2.33 -1.15; Si -1.71 1.61 1.46; Si 2.60 -0.47 -1.02; Si 1.79 -1.67 1.50; N 0.58 2.89 -0.10; Si -0.18 0.05 2.99; N 0.16 -1.81 -2.39; N -2.12 2.20 -0.08; N 2.93 1.01 -0.15; Si 0.53 -0.18 -3.07; N 1.50 -0.49 2.74; N 2.11 0.20 -2.49; Si 2.26 2.61 -0.44"}}}, "+2": {"mean_from_its_crystal_eV": {"r²SCAN": 0.83, "r²SCAN+rVV10": 0.67, "PBEsol": 0.53}, "mean_from_the_free_atom_eV": {"r²SCAN": -2.97, "r²SCAN+rVV10": -3.21, "PBEsol": -3.45, "HSE06": -3.31, "DD-PBE0": -3.36}, "r²SCAN_lowest_sites": {"cell 1": {"from_its_crystal_eV": 0.89, "charge_correction_in_that_eV": 0.99, "film's_bonds_changed": "none", "neighbours_Å": "N 1.75, N 1.79, N 1.88, N 1.89", "guest's_Bader_charge_e": 1.73, "cell's_moment_μB": 0, "atoms_within_3.6_Å_of_the_guest_xyz": "N -0.25 1.47 0.92; N 0.91 0.94 -1.22; N 1.10 -1.17 0.98; N -1.76 -0.45 -0.54; H 1.76 1.00 -0.62; H 0.42 -1.93 1.09; Si 0.08 2.42 -0.57; Si -1.77 0.98 1.86; Si -2.47 1.20 -0.78; N 1.64 -1.66 -1.75; Si 1.19 1.85 1.94; Si 2.36 -1.81 -0.14; Si 1.65 -0.09 -2.50; N -1.88 -0.82 2.22; N -1.46 2.48 -1.25; Si -1.94 -1.40 -2.06; Si -2.77 -1.44 0.76; Si 1.41 -0.82 2.81; N 2.72 1.55 0.92; N 0.70 0.70 3.13; H -1.01 -3.05 -0.80; N -0.97 -2.75 -1.77; N -3.11 1.41 0.82"}, "cell 2": {"from_its_crystal_eV": 1.27, "charge_correction_in_that_eV": 0.97, "film's_bonds_changed": "none", "neighbours_Å": "H 1.55, N 1.74, N 1.77, N 1.83", "guest's_Bader_charge_e": 1.72, "cell's_moment_μB": 0, "atoms_within_3.6_Å_of_the_guest_xyz": "H 0.27 -0.04 1.52; N 0.32 -1.44 -0.93; N -1.70 0.48 -0.13; N 1.36 1.19 -0.31; H -1.79 1.20 0.59; Si 1.62 -0.52 2.07; Si 1.00 1.47 -2.10; Si 1.98 -1.87 -0.46; Si -0.01 -1.04 -2.64; N -1.61 -2.26 0.74; N -0.56 2.33 1.63; Si -2.71 -0.92 0.46; Si -1.99 1.09 -1.83; Si 0.92 2.64 0.83; N 1.80 -2.03 1.25; N -1.60 -0.38 -2.60; Si -0.82 -2.91 -0.63; N -0.61 2.06 -2.29; Si 3.24 0.71 -0.04; H -1.24 2.89 1.09; N 1.12 0.13 -3.14; N 2.91 0.62 1.74; N 3.30 -0.83 -0.76"}, "cell 3": {"from_its_crystal_eV": 0.76, "charge_correction_in_that_eV": 0.88, "film's_bonds_changed": {"broken": {"Si–N": 2}, "made": {"Si–N": 2}}, "neighbours_Å": "N 1.52, N 1.64, N 1.70", "guest's_Bader_charge_e": 1.72, "cell's_moment_μB": 0, "atoms_within_3.6_Å_of_the_guest_xyz": "N -0.26 -1.47 0.31; N 0.09 0.35 -1.60; N 0.31 1.47 0.80; H -0.28 -0.48 -2.08; H -0.28 -2.10 -0.48; H 0.50 2.17 0.06; Si 1.83 0.15 -1.82; Si -1.41 1.45 -1.67; Si 1.98 1.23 1.26; N -2.41 0.13 -1.11; Si -1.26 2.12 1.21; N 1.89 -0.31 2.00; N 2.54 1.08 -0.48; Si -1.07 -2.02 1.66; H -2.25 -0.75 -1.59; Si -2.93 -0.10 0.54; N -2.24 0.89 1.79; H 1.22 -2.62 1.10; N -1.60 2.63 -0.40; N -0.57 -1.21 3.10; N 2.55 -1.46 -1.68; N -2.75 -1.67 1.32; Si 0.85 -0.34 3.36"}, "cell 4": {"from_its_crystal_eV": 0.38, "charge_correction_in_that_eV": 0.96, "film's_bonds_changed": {"broken": {"N–H": 1}, "made": {"N–H": 1}}, "neighbours_Å": "N 1.54, N 1.64, N 1.68", "guest's_Bader_charge_e": 1.72, "cell's_moment_μB": 0, "atoms_within_3.6_Å_of_the_guest_xyz": "N -0.75 0.12 1.34; N 1.51 0.07 0.65; N -0.50 -0.43 -1.54; H -0.18 0.29 -2.20; H 2.15 0.80 0.36; Si 0.66 0.42 2.23; Si 0.50 -1.97 -1.84; Si -2.35 -0.07 -1.45; Si -2.19 0.89 1.47; Si 2.42 -1.42 0.47; N -2.80 0.93 -0.12; N 2.18 -1.84 -1.23; N -0.54 -3.06 -0.99; N 0.78 2.05 2.69; H -0.65 -1.38 3.14"}}}}, "doubts": ["Some of these results are doubtful; see the notes after them."], "notes_on_the_results": {"doubts": ["No lower charge than the stablest was tried.", "At charge 0 in cell 3, the film ends 0.21 eV lower in r²SCAN once the guest is taken out again, and that gain isn't counted.", "At charge 0 in cell 4, the guest binds to or undoes a flaw of the cell's own (N with 2 bonds), which may hold some of the charge, and may be rarer in a real film.", "At charge 0, the cells' sites rank quite differently in PBEsol than in r²SCAN, so the mean there is probably too high, and its levels unsure.", "At charge +1 in cell 3, the charge may only just stay at the guest, as it didn't in the search's first look, which can have been at another site.", "At charge +1 in cell 3, the film ends 0.21 eV lower in r²SCAN once the guest is taken out again, and that gain isn't counted.", "At charge +1 in cell 4, the guest binds to or undoes a flaw of the cell's own (N with 2 bonds), which may hold some of the charge, and may be rarer in a real film."]}, "run_times": ["the guest's starting places, by geometry alone, 4 runs: 31 to 54 s each on 4 vCPUs (Intel Xeon).", "relaxations with a learned potential, and not DFT, 24 runs (133 atoms): 8 to 29 s each on one shared H100.", "relaxations at each charge, in r²SCAN at the searches' cutoff, in our DFT code, 4 runs (133 atoms): 1,011 to 3,422 s each on 8 vCPUs (AMD EPYC 9755, Intel Xeon).", "relaxations at each charge, in r²SCAN at the searches' cutoff, in our DFT code, 7 runs (133 atoms): 76 to 226 s each on 4 vCPUs (AMD EPYC 9755, Intel Xeon).", "single points in r²SCAN, then r²SCAN+rVV10, then PBEsol, with the search for lower states, in our DFT code, 16 runs (132 to 133 atoms): 40 to 485 s each on 8 vCPUs (AMD EPYC, AMD EPYC 9755, Intel Xeon).", "single points in HSE06, then DD-PBE0, with the search for lower states, in our DFT code, 4 runs (132 atoms): 13 to 18 s each on one H200.", "relaxations of the film with the guest taken out, in r²SCAN at the searches' cutoff, in our DFT code, 4 runs (132 atoms): 293 to 1,431 s each on 4 vCPUs (AMD EPYC 9755, Intel Xeon).", "single points in HSE06, then DD-PBE0, with the search for lower states, in our DFT code, 12 runs (133 atoms): 13 to 40 s each on one H100.", "single points in r²SCAN, with the search for lower states, in our DFT code, 3 runs (132 atoms): 103 to 479 s each on 8 vCPUs (Intel Xeon).", "the free atom in r²SCAN, in our DFT code (1 atoms): 161 s on 8 vCPUs (AMD EPYC).", "the free atom in r²SCAN+rVV10, in our DFT code (1 atoms): 165 s on 8 vCPUs (AMD EPYC).", "the free atom in PBEsol, in our DFT code (1 atoms): 28 s on 8 vCPUs (AMD EPYC).", "the free atom in HSE06, in our DFT code (1 atoms): 61 s on 8 vCPUs (AMD EPYC).", "the free atom in DD-PBE0, in our DFT code (1 atoms): 35 s on 8 vCPUs (AMD EPYC).", "the guest's own crystal, relaxed in r²SCAN, in our DFT code (2 atoms): 19 s on 8 vCPUs (AMD EPYC).", "the guest's own crystal, relaxed in r²SCAN+rVV10, in our DFT code (2 atoms): 23 s on 8 vCPUs (AMD EPYC).", "the guest's own crystal, relaxed in PBEsol, in our DFT code (2 atoms): 16 s on 8 vCPUs (AMD EPYC)."]}